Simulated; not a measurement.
{"formula": "VNi2Pt", "space_group": "I4/mmm", "property": "magnetic ground state among collinear orders", "method": {"name": "r²SCAN", "program": "dft", "known_error": "On metals of V to Ni other than oxides and halides in our tests, it told rightly whether a magnet has a net moment or is an antiferromagnet in 82 of 96, made strong magnets' net moments 14% too large on average, and gave moments to 13 of 22 that have no magnetic order. Its competing phases and elements may have used any of our builds. Put on one zero, their energies agreed within 0.13 meV per atom in nine of ten, but about one magnetic run in fifty ended in another state."}, "notes": ["The moments are spins alone, and a site's is that within a sphere whose radius is about 0.4 of its atom's shortest bond.", "The values with spin–orbit coupling rest on a further run, with no atom moved and the spins started along c. All the others leave it out.", "Plain r²SCAN's moments in the antiferromagnetic metals that we tested were about right where the measured ones are large, but 1 to 2 μB too high where those are about 2 μB or less. Plain r²SCAN also gives moments, small or large, to many metals that have no magnetic order."], "caution": "Some of these results are doubtful; see the notes after them.", "values": {"magnetic_order": "antiferromagnetic", "kind_of_order_is_decided_in_this_method": true, "net_moment_μB_per_formula_unit": 0.0, "site_moments_μB": {"V": [0.74, -0.74]}, "with_spin_orbit": {"sizes_of_spin_moments_μB": {"V": 0.74}}, "without_it_on_the_same_k_points": {"sizes_of_spin_moments_μB": {"V": 0.75}}, "list_of_orders": [{"order": "the ground state's order (spins opposed in all of the V–V pairs at 3.64 Å, half at 4.50 Å and none at 7.37 Å)", "energy_meV_per_magnetic_atom": -14.1}, {"order": "spins opposed in all of the V–V pairs at 3.64 Å, half at 4.50 Å and all at 7.37 Å", "energy_meV_per_magnetic_atom": -11.0}, {"order": "spins opposed in none of the V–V pairs at 3.64 Å, all at 4.50 Å and none at 7.37 Å (0.6 μB on V)", "energy_meV_per_magnetic_atom": -2.6}, {"order": "parallel spins (0.6 μB on V)", "energy_meV_per_magnetic_atom": 0}]}, "structure": {"cell": {"a": 3.645, "c": 7.371}, "sites": [["V", "2a", 0, 0, 0], ["Ni", "4d", 0, 0.5, 0.25], ["Pt", "2b", 0, 0, 0.5]], "relaxed_in": "r²SCAN", "starting_structure": "a calculated one from the Open Quantum Materials Database"}, "ground_state": {"method": "r²SCAN", "program": "dft", "energy_above_hull_meV_per_atom": 41}, "notes_on_the_results": {"notes": ["By their coarse meshes of k-points, the list's energies can be several meV off.", "The crystal lies 41 meV per atom above another structure of this formula, one from Alexandria in space group I-4m2.", "Spins are opposed in all of the V–V pairs at 3.64 Å and in half at 4.50 Å. The spins form alternating (110) layers, 2.6 Å apart.", "This is the lowest state found from eight collinear starts. The list's distances and energies, per V, are from rougher runs with fewer k-points, on the structure relaxed from parallel spins. With the two compared states relaxed and with the full k-points, this state lies 12.8 meV per V below parallel spins. The list leaves out further states, from +4.9 up."]}}